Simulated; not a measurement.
{"formula": "YMgIn", "space_group": "P6_3/mmc", "property": "orbital make-up of the electronic states", "method": {"name": "r²SCAN, with Löwdin's projections of the states", "program": "our DFT code", "known_error": "In our tests on 61 crystals, our DFT code and VASP agreed within 0.05 eV on a centre and 1 point on a share nine times in ten, but another choice of orbitals often changes a share by 10 to 60% of itself, and typically moves a centre by 0.1 eV, or by 0.3 for an early metal's d and 0.7 for a metal's p."}, "notes": ["Our DFT code projects the states on free atoms' orbitals, made orthogonal by Löwdin's method, and our own script averages over energy, so counts and shares are approximate.", "A shell's centre is the mean energy of the middle 80% of its filled states, over all its element's atoms, and its marks are the means around their 10% and 90% points. Its count includes its share of the bonds, so a formally empty shell has one too.", "Energies are from the Fermi level, and states are counted down to −17 eV. A shell may have gaps between its marks, so its centre is a mean and needn't be a level. Weight in a distant band can pull a mark far out, and the centre too.", "Densities of states are of both spins, and are converged to about 5%, except beside narrow peaks and in dips. Those at the Fermi level are averaged over about 0.1 eV, so beside a steep edge they take in its tail.", "The rest of the states lies in shells that aren't named, such as most elements' outer s, or in no orbital, as between the atoms. Most metals' empty p shells aren't projected on, so their neighbours' counts and shares take in part of that weight.", "The d shell of Y is wide enough to take in part of the neighbours' states, so its weight in the filled states and at the Fermi level can be too high.", "These states are calculated without spin–orbit coupling, which would split In 5p."], "structure": {"cell": {"a": 4.902, "c": 7.25}, "sites": [["Y", "2a", 0, 0, 0], ["Mg", "2c", "1/3", "2/3", 0.25], ["In", "2d", "1/3", "2/3", 0.75]], "relaxed_in": "r²SCAN", "starting_structure": "a calculated one from the Alexandria database"}, "values": {"filled_shells": {"Y 4d": {"electrons_per_atom": 2.2, "centre_eV": -1.46, "lower_mark_eV": -4.8, "upper_mark_eV": -0.1}, "In 5s": {"electrons_per_atom": 1.3, "centre_eV": -5.68, "lower_mark_eV": -6.8, "upper_mark_eV": -3.0}, "In 5p": {"electrons_per_atom": 3.1, "centre_eV": -1.69, "lower_mark_eV": -3.7, "upper_mark_eV": -0.4}}, "states_at_the_fermi_level_per_eV_per_atom": 0.54, "mean_states_per_eV_per_atom_in_ranges_from_the_fermi_level": {"−1.5 to 0 eV": 0.73, "−0.3 to 0 eV": 0.84, "0 to 0.3 eV": 0.31, "0 to 1.5 eV": 0.37}, "shares_at_the_fermi_level_percent": {"Y 4d": 67, "In 5p": 25, "the rest": 8}, "states_at_the_fermi_level_per_eV_per_atom_of_its_element": {"Y 4d": 1.1, "In 5s": 0.007, "In 5p": 0.4}}, "ground_state": {"method": "r²SCAN", "program": "our DFT code", "energy_above_hull_meV_per_atom": 37, "magnetic_order": "none"}, "notes_on_the_results": {"notes": ["Within 1.5 eV of the Fermi level the density of states, per eV and atom and averaged over about 0.1 eV, is highest (0.90) at −1.00 eV. It stays above half of that from −1.73 to +0.03 eV, which reaches beyond those 1.5 eV. Within 1.5 eV of the Fermi level it is lowest (0.28) at +0.20 eV.", "The remaining notes are on the crystal's structure and ground state.", "The crystal lies 37 meV per atom above another structure of this formula, one from the Materials Project in space group P-62m."]}, "run_times": {"this_property": ["Our DFT code, r²SCAN single point with density of states (6 atoms, 405 k-points, 2,304-point k-mesh for the density of states): 20 s on 4 vCPUs (AMD EPYC)."]}}